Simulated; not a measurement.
{"formula": "LaMo2B6", "space_group": "Immm", "property": "optical response and colour of a metal", "method": {"name": "r²SCAN", "program": "dft", "known_error": "In our tests on 21 metals, its reflectance near 633 nm missed the measured one by 4 percentage points in the median, but by 19 to 28 in copper, TiN and AuAl₂, and in an earlier test by 38 in VN."}, "notes": ["The spectrum is that of independent particles, without local fields or spin–orbit coupling. The free electrons' damping isn't calculated, but taken as 0.1 eV. The transitions between bands are smeared by 0.1 eV, and their lifetimes, which would smooth peaks and dips, are left out.", "A reflectance is a flat surface's at normal incidence, and the colour is that of its mirror reflection in daylight. They and ε are means over polarisations. The film is free-standing and has that mean ε, and the sunlight is AM1.5G. The sphere is far smaller than the wavelength, and a value for a range is a mean over photon energy.", "r²SCAN misplaces the f levels of La, so the transitions from or to them are unreliable.", "The lowest plasmon is taken as the first energy at which ε₁ rises through zero with an ε₂ under 2, or under 5 if that zero is sharp. The strongest peak of energy loss can lie far higher. Over 8 eV ε₁ often grazes zero, so the plasmon can be many eV wide, and another zero could have counted. Its energy hasn't been tested against measurement."], "structure": {"cell": {"a": 3.195, "b": 7.029, "c": 8.606}, "sites": [["La", "2a", 0, 0, 0], ["Mo", "4j", 0.5, 0, 0.345], ["B", "4h", 0, 0.1539, 0.5], ["B", "8l", 0, 0.2367, 0.305]], "relaxed_in": "r²SCAN", "starting_structure": "a calculated one from the Alexandria database"}, "values": {"unscreened_plasma_energy_of_free_electrons_eV": 4.58, "least_unscreened_plasma_energy_over_polarisations_eV": 4.22, "polarisation_of_plasmon_and_onset": "along a", "lowest_plasmon_eV": 20.65, "interband_onset_eV": null, "reflectance_percent": {"450 nm": 44, "550 nm": 50, "633 nm": 54, "650 nm": 56}, "permittivity_at_633_nm": {"ε1": -4.0, "ε2": 16}, "interband_ε2": {"0.5 eV": 51, "0.75 eV": 47, "1 eV": 41, "1.25 eV": 34, "1.5 eV": 26, "2 eV": 15, "3 eV": 10, "5 eV": 11}, "plasmonic_quality_−ε1/ε2_at_633_nm": 0.26, "colour_CIELAB": {"L*": 76, "a*": 0, "b*": 6, "C*": 6}, "sunlight_absorbed_by_an_opaque_piece_percent": 42, "daylight_through_a_10_nm_film_percent": 30, "width_of_hyperbolic_range_eV": 0.0, "absorption_of_a_small_sphere_in_water_um2_per_um3": {"400 to 700 nm": 18, "700 to 1350 nm": 5.0}, "mean_interband_ε2_from_800_to_2500_nm": 39}, "ground_state": {"method": "r²SCAN", "program": "dft", "energy_above_hull_meV_per_atom": 67, "magnetic_order": "none"}, "notes_on_the_results": {"notes": ["The free electrons' plasma energy is 4.58 eV (4.8 along a, 4.2 along b and 4.7 along c). The plasmon is given for light polarised along a, where the crystal conducts best. That polarisation's ε₁ first rises through zero at 2.04 eV, but with an ε₂ of 13 that is too damped to count as a plasmon. The lowest zero that is sharp, or has little loss, is the plasmon at 20.65 eV.", "Up to 8 eV, the mean ε₂ of the transitions between bands has local peaks of 13 at 4.6 eV and 10 at 7.1 eV. For light polarised along a, the ε₂ of the transitions between bands is already over 1 at 0.3 eV, the lowest energy that is looked at, so no onset is given. A clear window, in which it stays under 1 just above the plasmon, is looked for only where the plasmon lies under 5 eV.", "At 633 nm, by axis, ε is −1.8 + 13i along a, −9.5 + 20i along b and −0.77 + 14i along c. Depending on the polarisation, it reflects 50% along a, 64% along b and 49% along c, a contrast of 16 points by the unrounded values.", "The absorption of a small sphere of it in water has no strong, clear peak between 0.5 and 5 eV, but rises to 43 μm² per μm³ by 5 eV. The sphere's plasmon needs ε₁ near −3.5 and a small ε₂.", "From 5.66 eV to 7.15 eV, ε₁ is negative for one polarisation and positive for another, and that is the widest of several such stretches. But to count as hyperbolic it has to be larger in size than ε₂ in both, and no such range is 0.05 eV wide. Within that stretch it comes nearest at 6.88 eV, where ε is −1.3 + 8.5i along a, 4.7 + 12i along b and 0.04 + 9.0i along c."]}, "run_times": {"this_property": ["r²SCAN single point with independent-particle optics (9 atoms, 640 k-points, 160-point k-mesh for the optics, 85 bands, k·p interpolation between the k-points): 72 s on 4 vCPUs (AMD EPYC)."]}}